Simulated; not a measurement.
{"formula": "Ti3Zn3C", "space_group": "Fd-3m", "property": "phonon spectrum", "method": {"name": "harmonic phonons by finite displacements in r²SCAN", "program": "The DFT code for the forces and phonopy 4.13 for the interpolation, with our own scripts for the force constants and sums", "known_error": "In our tests on crystals that r²SCAN makes magnetic metals, the highest optical frequency at Γ, without any longitudinal shift, was typically 4% from the measured one and at worst 19% (12 crystals), but it gave a stable ferromagnet (hcp Co) a large imaginary mode in two programs."}, "notes": ["The force constants are from frozen waves at 3 distinct wavevectors, on a superlattice that is at least 16 Å across.", "The electrons are smeared by 0.15 eV, which weakens any anomaly that comes from the Fermi surface.", "The sums over the modes are given whether or not the crystal survives to each temperature, and leave out anharmonicity, thermal expansion, the electrons' part and the spins' part.", "The k-points can move a metal's low modes far: in our tests a denser mesh raised one by half in one metal, and made a large imaginary one real in another.", "The spectrum is that of this magnetic state, and weak moments that the real metal lacks could hide an instability.", "An instability that the Fermi surface causes between the calculated wavevectors could be missed, as could a weak one to a uniform strain.", "The Debye temperature is that of a Debye spectrum with the same mean frequency, and can lie far from the usual one, which rests on the sound waves.", "The dispersion's lines are in the reciprocal axes of the conventional cell, and run from Γ up to the wave that doubles the primitive cell. A point with * is interpolated, which is least sure for the lowest branches, and can make a real mode imaginary."], "caution": "The crystal's structure or ground state is in some doubt; see the notes after the results.", "values": {"has_imaginary_modes": false, "highest_frequency_cm-1": 585, "optical_frequencies_at_gamma_cm-1": [98, 98, 98, 107, 107, 129, 129, 129, 141, 141, 141, 150, 150, 152, 152, 152, 154, 154, 154, 157, 157, 167, 175, 175, 175, 182, 182, 185, 185, 185, 188, 188, 188, 204, 204, 204, 205, 209, 209, 209, 222, 222, 228, 228, 228, 231, 231, 231, 237, 240, 240, 240, 240, 256, 256, 256, 259, 260, 260, 260, 261, 261, 261, 263, 263, 263, 320, 320, 320, 528, 528, 528, 545, 545, 545, 576, 576, 577, 577, 577, 585], "frequencies_at_zone_boundary_cm-1": {"L": [82, 82, 92, 92, 100, 103, 103, 120, 120, 126, 128, 128, 129, 132, 145, 145, 145, 145, 145, 152, 158, 158, 160, 160, 169, 174, 174, 180, 181, 181, 186, 186, 190, 193, 196, 196, 196, 196, 198, 198, 199, 208, 208, 224, 224, 226, 226, 226, 226, 227, 235, 238, 239, 239, 246, 247, 248, 249, 249, 252, 258, 261, 261, 261, 263, 263, 265, 265, 272, 300, 316, 316, 531, 544, 544, 551, 551, 558, 559, 559, 565, 577, 577, 579], "X": [88, 88, 94, 94, 104, 104, 109, 109, 113, 113, 137, 137, 137, 137, 139, 139, 150, 150, 159, 159, 164, 164, 165, 165, 168, 168, 168, 168, 178, 178, 178, 178, 186, 186, 195, 195, 196, 196, 200, 200, 202, 202, 215, 215, 226, 226, 227, 227, 228, 228, 234, 234, 237, 237, 246, 246, 252, 252, 254, 254, 260, 260, 262, 262, 267, 267, 270, 270, 275, 275, 318, 318, 540, 540, 550, 550, 557, 557, 559, 559, 562, 562, 576, 576]}, "dispersion_cm-1": {"(ζ, 0, 0)": {"ζ = 0": [0, 0, 0, 98, 98, 98, 107, 107, 129, 129, 129, 141, 141, 141, 150, 150, 152, 152, 152, 154, 154, 154, 157, 157, 167, 175, 175, 175, 182, 182, 185, 185, 185, 188, 188, 188, 204, 204, 204, 205, 209, 209, 209, 222, 222, 228, 228, 228, 231, 231, 231, 237, 240, 240, 240, 240, 256, 256, 256, 259, 261, 261, 261, 261, 261, 261, 263, 263, 263, 320, 320, 320, 528, 528, 528, 545, 545, 545, 576, 576, 577, 577, 577, 585], "ζ = 1/2*": [54, 54, 88, 101, 102, 102, 104, 106, 119, 119, 133, 138, 138, 138, 141, 142, 146, 153, 154, 154, 158, 160, 162, 162, 170, 173, 173, 173, 176, 176, 176, 190, 191, 191, 192, 194, 198, 199, 199, 200, 212, 214, 215, 216, 216, 224, 224, 230, 230, 231, 233, 236, 236, 240, 243, 246, 250, 252, 255, 255, 257, 259, 259, 262, 262, 263, 268, 268, 268, 306, 319, 319, 534, 534, 538, 547, 547, 550, 570, 570, 571, 574, 576, 580], "ζ = 1": [88, 88, 94, 94, 104, 104, 109, 109, 113, 113, 137, 137, 137, 137, 139, 139, 150, 150, 159, 159, 164, 164, 165, 165, 168, 168, 168, 168, 178, 178, 178, 178, 186, 186, 195, 195, 196, 196, 200, 200, 202, 202, 215, 215, 226, 226, 227, 227, 228, 228, 234, 234, 237, 237, 246, 246, 252, 252, 254, 254, 260, 260, 262, 262, 267, 267, 270, 270, 275, 275, 318, 318, 540, 540, 550, 550, 557, 557, 559, 559, 562, 562, 576, 576]}, "(ζ, ζ, 0)": {"ζ = 0": [0, 0, 0, 98, 98, 98, 107, 107, 129, 129, 129, 141, 141, 141, 150, 150, 152, 152, 152, 154, 154, 154, 157, 157, 167, 175, 175, 175, 182, 182, 185, 185, 185, 188, 188, 188, 204, 204, 204, 205, 209, 209, 209, 222, 222, 228, 228, 228, 231, 231, 231, 237, 240, 240, 240, 240, 256, 256, 256, 259, 261, 261, 261, 261, 261, 261, 263, 263, 263, 320, 320, 320, 528, 528, 528, 545, 545, 545, 576, 576, 577, 577, 577, 585], "ζ = 1/2*": [73, 74, 99, 101, 104, 104, 106, 112, 112, 115, 125, 134, 135, 140, 140, 145, 149, 150, 153, 154, 156, 156, 159, 165, 166, 171, 174, 177, 179, 180, 183, 187, 189, 189, 192, 194, 196, 196, 198, 202, 208, 208, 210, 219, 223, 223, 225, 227, 228, 229, 235, 236, 236, 244, 245, 248, 250, 251, 251, 252, 257, 259, 260, 262, 264, 265, 265, 267, 270, 297, 316, 319, 535, 539, 546, 546, 547, 557, 558, 568, 571, 573, 574, 578], "ζ = 1": [88, 88, 94, 94, 104, 104, 109, 109, 113, 113, 137, 137, 137, 137, 139, 139, 150, 150, 159, 159, 164, 164, 165, 165, 168, 168, 168, 168, 178, 178, 178, 178, 186, 186, 195, 195, 196, 196, 200, 200, 202, 202, 215, 215, 226, 226, 227, 227, 228, 228, 234, 234, 237, 237, 246, 246, 252, 252, 254, 254, 260, 260, 262, 262, 267, 267, 270, 270, 275, 275, 318, 318, 540, 540, 550, 550, 557, 557, 559, 559, 562, 562, 576, 576]}, "(ζ, ζ, ζ)": {"ζ = 0": [0, 0, 0, 98, 98, 98, 107, 107, 129, 129, 129, 141, 141, 141, 150, 150, 152, 152, 152, 154, 154, 154, 157, 157, 167, 175, 175, 175, 182, 182, 185, 185, 185, 188, 188, 188, 204, 204, 204, 205, 209, 209, 209, 222, 222, 228, 228, 228, 231, 231, 231, 237, 240, 240, 240, 240, 256, 256, 256, 259, 261, 261, 261, 261, 261, 261, 263, 263, 263, 320, 320, 320, 528, 528, 528, 545, 545, 545, 576, 576, 577, 577, 577, 585], "ζ = 1/4*": [48, 48, 78, 99, 102, 102, 104, 104, 122, 122, 133, 135, 139, 139, 146, 146, 148, 149, 149, 155, 155, 158, 160, 160, 167, 172, 172, 177, 179, 179, 186, 186, 186, 189, 195, 195, 199, 200, 200, 202, 206, 215, 215, 218, 218, 226, 226, 228, 230, 230, 232, 239, 239, 240, 241, 243, 250, 254, 254, 256, 258, 258, 258, 262, 263, 263, 265, 265, 268, 311, 318, 318, 530, 535, 535, 546, 546, 550, 571, 571, 573, 576, 576, 582], "ζ = 1/2": [82, 82, 92, 92, 100, 103, 103, 120, 120, 126, 128, 128, 129, 132, 145, 145, 145, 145, 145, 152, 158, 158, 160, 160, 169, 174, 174, 180, 181, 181, 186, 186, 190, 193, 196, 196, 196, 196, 198, 198, 199, 208, 208, 224, 224, 226, 226, 226, 226, 227, 235, 238, 239, 239, 246, 247, 248, 249, 249, 252, 258, 261, 261, 261, 263, 263, 265, 265, 272, 300, 316, 316, 531, 544, 544, 551, 551, 558, 559, 559, 565, 577, 577, 579]}}, "density_of_states": {"bin_width_cm-1": 40, "percent_of_modes": [0, 1, 10, 15, 20, 17, 19, 3, 0, 0, 0, 0, 0, 8, 6]}, "mean_frequency_cm-1": 246, "mean_frequency_by_element_cm-1": {"Ti": 227, "Zn": 170, "C": 532}, "debye_temperature_of_the_mean_frequency_K": 472, "widest_gap_cm-1": 208, "branch_groups": [{"branches": 72, "range_cm-1": [0, 320], "kinetic_energy_percent": {"Zn": 50, "Ti": 49}}, {"branches": 12, "range_cm-1": [528, 585], "kinetic_energy_percent": {"C": 93}}], "zero_point_energy_meV_per_atom": 45.8, "vibrational_free_energy_meV_per_atom": {"50 K": 46, "100 K": 44, "200 K": 31, "298 K": 9, "600 K": -99, "1000 K": -301}, "vibrational_entropy_J_per_K_mol_atoms": {"50 K": 1.3, "100 K": 6.6, "200 K": 17.5, "298 K": 25.7, "600 K": 41.8, "1000 K": 54.3}, "isochoric_heat_capacity_J_per_K_mol_atoms": {"50 K": 3.8, "100 K": 11.8, "200 K": 19.1, "298 K": 21.8, "600 K": 24.0, "1000 K": 24.6}, "isochoric_specific_heat_at_298_K_J_per_g_K": 0.434, "mean_on_site_force_constant_N_per_m": {"Ti": 161, "Zn": 122, "C": 207}, "rms_displacement_along_one_axis_at_298_K_Å": {"Ti": 0.067, "Zn": 0.076, "C": 0.068}, "rms_displacement_along_one_axis_at_0_K_Å": {"Ti": 0.041, "Zn": 0.041, "C": 0.054}}, "structure": {"origin_choice": 2, "cell": {"a": 11.499}, "sites": [["Ti", "48f", 0.4417, 0.125, 0.125], ["Zn", "16c", 0, 0, 0], ["Zn", "32e", 0.2088, 0.2088, 0.2088], ["C", "16d", 0.5, 0.5, 0.5]], "relaxed_in": "r²SCAN", "starting_structure": "a calculated one from the Materials Project"}, "ground_state": {"method": "r²SCAN", "program": "dft", "energy_above_hull_meV_per_atom": 0, "magnetic_order": "ferromagnetic"}, "notes_on_the_results": {"notes": ["The zone's boundary is listed only where a wave doubles the cell. The softest mode there has 81% of its kinetic energy on Zn and 19% on Ti, and moves the atoms mostly across the wavevector. Zn moves furthest.", "The forces are those of its calculated ferromagnetic order at 0 K.", "The remaining notes are on the crystal's structure and ground state.", "DFT often gives a metal weak moments that the real one lacks, so this one's may not be real."]}, "run_times": {"this_property": ["r²SCAN single point, 26 runs (spin-polarised): from 35 s (28 atoms, 6×6×6 k-mesh) to 19 min (56 atoms, 108 k-points) on 16 vCPUs, summing to 4.0 h.", "phonopy, phonon spectrum and thermal properties from given force constants (28 atoms): 2 s on 4 vCPUs (AMD EPYC).", "phonopy, phonon density of states from given force constants (28 atoms): 2 s on 4 vCPUs (AMD EPYC).", "phonopy, phonon dispersion from given force constants (28 atoms): 2 s on 4 vCPUs (AMD EPYC).", "Together these used 65 vCPU-hours."]}}